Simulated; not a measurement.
{"formula": "La4NiZn", "space_group": "P2_1/m", "property": "electric field gradients and quadrupole couplings", "method": {"name": "r²SCAN", "program": "our DFT code", "known_error": "These runs use our DFT code's usual PAW data, as the ground state did."}, "notes": ["The gradients are for atoms at rest. Vzz is the tensor's principal value of largest size. A coupling is the size of eQVzz/h, for the isotope's tabulated quadrupole moment Q (Stone, IAEA, INDC(NDS)-0833, 2021). A site's number counts its element's sites in the structure's order.", "The gradients are those of the magnetic state, whose order, uneven filling of the orbitals or slight distortion can give a site a gradient or an asymmetry that the structure's symmetry forbids. Where it makes a site's atoms differ, the largest is given. An NQR line leaves out the hyperfine field of that order, which would split it."], "caution": "Some of these results are doubtful; see the notes after them.", "structure": {"cell": {"a": 6.479, "b": 7.191, "c": 8.157, "beta": 108.78}, "sites": [["La", "2e", 0.0612, 0.25, 0.4165], ["La", "2e", 0.0765, 0.25, 0.8742], ["La", "4f", 0.4826, 0.0023, 0.27], ["Ni", "2e", 0.7124, 0.25, 0.5519], ["Zn", "2e", 0.7126, 0.25, 0.0565]], "relaxed_in": "r²SCAN", "starting_structure": "a calculated one from the Alexandria database"}, "values": {"sites": {"La1": {"Vzz_1e21_V_per_m2": -2.65, "asymmetry": 0.9, "Vzz_axis": "along b", "isotope": "139La", "quadrupole_coupling_size_MHz": 13.2, "highest_NQR_line_MHz": 2.58}, "La2": {"Vzz_1e21_V_per_m2": -2.81, "asymmetry": 0.71, "Vzz_axis": "along b", "isotope": "139La", "quadrupole_coupling_size_MHz": 14.0, "highest_NQR_line_MHz": 2.84}, "La3": {"Vzz_1e21_V_per_m2": 11.8, "asymmetry": 0.12, "Vzz_axis": "at 79° to its shortest bond (to Ni)", "isotope": "139La", "quadrupole_coupling_size_MHz": 58.8, "highest_NQR_line_MHz": 12.6}, "Ni": {"Vzz_1e21_V_per_m2": 6.33, "asymmetry": 0.38, "isotope": "61Ni", "quadrupole_coupling_size_MHz": 24.8, "highest_NQR_line_MHz": 12.7}, "Zn": {"Vzz_1e21_V_per_m2": 3.16, "asymmetry": 0.33, "isotope": "67Zn", "quadrupole_coupling_size_MHz": 9.33, "highest_NQR_line_MHz": 2.74}}}, "ground_state": {"method": "r²SCAN", "program": "our DFT code", "energy_above_hull_meV_per_atom": 56, "magnetic_order": "ferromagnetic"}, "notes_on_the_results": {"notes": ["The gradient at Ni is less sure than the known error says. In our repeats of gradients over 0.3 × 10²¹ V/m² that passed our other checks, our DFT code's and VASP's sizes differed by over a quarter at 17 of 48 sites of Ni, against 4% of the sites of most other elements.", "At Ni and Zn, a coarser mesh of k-points may change the gradient by up to a quarter, or by 0.04 × 10²¹ V/m² where it is small.", "Where the asymmetry is near 1, Vzz's sign and axis say little.", "The remaining notes are on the crystal's structure and ground state.", "DFT often gives a metal weak moments that the real one lacks, so this one's may not be real."]}, "run_times": {"this_property": ["Our DFT code, r²SCAN single point with electric field gradients (12 atoms, 540 k-points, spin-polarised): 7.7 min on 16 vCPUs (Intel Xeon).", "Our DFT code, r²SCAN single point with electric field gradients on a coarser k-mesh as a check (12 atoms, 252 k-points, spin-polarised): 2.2 min on 16 vCPUs (Intel Xeon).", "Together these used 2.6 vCPU-hours."]}}